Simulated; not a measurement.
{"formula": "SrPtZn", "space_group": "Pnma", "property": "surface energy and work function", "of": {"face": "(0 0 1)", "termination": "Sr, with Pt at 0.75 Å beneath it as cut"}, "method": {"name": "r²SCAN on a slab", "program": "dft", "known_error": "In our r²SCAN tests, work functions were 0.2 eV too low on average and up to 0.7 (37 faces of 16 crystals), and five elements' mean surface energies within 21% of measurement; compounds' are untested."}, "notes": ["The surface stress is rough: in our test on one face of a metal, it went from 0.8 to 1.9 N/m with the mesh and the thickness.", "The cut breaks 17.9 Sr–Pt (3.13 to 3.51 Å), 17.9 Sr–Zn (3.14 to 3.22 Å) and 6.0 Pt–Zn (2.71 Å) bonds per nm², for the two new faces together.", "The slab is bare and stoichiometric. A learned potential (PET-OMat) chose its cut and starting positions, from which r²SCAN relaxed it. A reconstruction may have been missed, and no other thickness was tried.", "The values leave out spin–orbit coupling."], "caution": "Some of these results are doubtful; see the notes after them.", "structure": {"cell": {"a": 7.448, "b": 4.502, "c": 7.785}, "sites": [["Sr", "4c", 0.0085, 0.25, 0.1935], ["Pt", "4c", 0.2978, 0.25, 0.903], ["Zn", "4c", 0.1652, 0.25, 0.5794]], "relaxed_in": "r²SCAN", "starting_structure": "a calculated one from the Materials Cloud three-dimensional crystals database, as copied in the data set Massive Atomic Diversity", "slab": {"atoms": 24, "thickness_A": 15.6, "surface_cell": {"a": 4.5, "b": 7.45, "gamma": 90.0}}}, "values": {"surface_energy_J_per_m2": 0.89, "work_function_eV": 2.35, "tensile_surface_stress_averaged_over_directions_N_per_m": 0.9, "outer_atoms_move_out_from_slab_middle_A": {"Sr": 0.1}}, "ground_state": {"method": "r²SCAN", "program": "dft", "energy_above_hull_meV_per_atom": 6, "magnetic_order": "none"}, "notes_on_the_results": {"notes": ["Relaxing moves Zn atoms by up to 1.1 Å, so the values are of a face that has rearranged, and may no longer end as it was cut.", "Another cut of this face gives 0.93 J/m².", "The remaining notes are on the crystal's structure and ground state.", "The crystal lies 6 meV per atom above another structure of this formula, one from Alexandria in space group P6_3/mmc."]}, "run_times": {"this_property": ["The learned potential PET-OMat, first guess at the structure, which DFT may not use (12 atoms): 10 s on 4 vCPUs (AMD EPYC).", "The learned potential PET-OMat, screening and relaxations of candidate slabs, 3 runs (at most 112 atoms): from 38 s (1 face) to 3.4 min (14 faces) on 16 vCPUs, summing to 4.8 min.", "r²SCAN relaxation in a fixed cell, 4 runs (24 atoms, cell with vacuum): from 26 s (32 k-points, 4 steps) to 1.7 min (40 k-points, 7 steps) on 16 vCPUs (AMD EPYC), summing to 3.3 min.", "r²SCAN single point, 7 runs: from 19 s (12 atoms, 756 k-points) to 1.9 min (24 atoms, 96 k-points, cell with vacuum) on 16 vCPUs (AMD EPYC), summing to 5.3 min.", "Together these used 3.6 vCPU-hours.", "These runs were for 4 cuts of its faces together."]}}